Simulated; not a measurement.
{"formula": "C3H10CaCl2N2O4", "space_group": "P-1", "property": "band gap under pressure", "method": {"name": "r²SCAN+rVV10, from cells of slightly less and more volume with the shape and atoms relaxed, at 0 K", "program": "dft", "known_error": "In our tests of r²SCAN on nine mostly stiff crystals without moments, the gap's dE/d ln V was on average 1.0 eV from the measured one and its dE/dP 7 meV per GPa, though a soft crystal's error per GPa can be many times that."}, "notes": ["Its molecules, chains or layers are only weakly bound to one another, so the modulus, and any slope per GPa, is rough.", "The remaining notes are on the crystal's structure and ground state.", "The gap in r²SCAN+rVV10 is typically 20 to 30% too narrow, by our tests."], "caution": "Some of these results are doubtful; see the notes after them.", "values": {"gap_slope_with_pressure_meV_per_GPa": 20.0, "gap_slope_with_log_volume_eV": -0.36, "least_direct_gap_slope_with_log_volume_eV": -0.67, "hydrostatic_bulk_modulus_GPa": 18.2}, "structure": {"cell": {"a": 5.812, "b": 7.642, "c": 11.436, "alpha": 72.19, "beta": 80.92, "gamma": 87.77}, "sites": [["Ca", "1a", 0, 0, 0], ["Ca", "1h", 0.5, 0.5, 0.5], ["C", "2i", 0.0362, 0.7211, 0.704], ["C", "2i", 0.1356, 0.1944, 0.2161], ["C", "2i", 0.2123, 0.5848, 0.7602], ["O", "2i", 0.0971, 0.1792, 0.115], ["O", "2i", 0.1913, 0.6359, 0.3966], ["O", "2i", 0.3149, 0.1011, 0.8382], ["O", "2i", 0.3329, 0.5063, 0.6913], ["N", "2i", 0.2397, 0.5529, 0.8773], ["N", "2i", 0.3278, 0.1315, 0.2626], ["H", "2i", 0.0553, 0.3424, 0.3492], ["H", "2i", 0.0469, 0.696, 0.4189], ["H", "2i", 0.1372, 0.8361, 0.6348], ["H", "2i", 0.1489, 0.6245, 0.9302], ["H", "2i", 0.2102, 0.6626, 0.3064], ["H", "2i", 0.2907, 0.1531, 0.7517], ["H", "2i", 0.3483, 0.1348, 0.3484], ["H", "2i", 0.369, 0.4677, 0.9095], ["H", "2i", 0.4476, 0.0646, 0.2172], ["H", "2i", 0.4373, 0.1766, 0.8496], ["Cl", "2i", 0.2681, 0.7126, 0.1096], ["Cl", "2i", 0.2835, 0.1664, 0.5562]], "relaxed_in": "r²SCAN+rVV10", "starting_structure": "a measured one from the Crystallography Open Database"}, "ground_state": {"method": "r²SCAN+rVV10", "program": "dft", "energy_above_hull_meV_per_atom": 90, "band_gap_eV": 5.54, "magnetic_order": "none"}, "notes_on_the_results": {"notes": ["With 2% less and more volume (steps of 0.02 in ln V), and the shape and atoms relaxed, the pressure changes by +0.39 and −0.34 GPa, which is a bulk modulus of 18.2 GPa. Each 1% of volume changes a by 0.22%, b by 0.75% and c by 0.12%, and the angles too.", "The r²SCAN+rVV10 gap changes by +7 meV when squeezed and by −7 meV when stretched, so dE/d ln V is −0.36 eV and dE/dP is 20.0 meV per GPa.", "The least direct gap changes by +14 meV when squeezed and by −13 meV when stretched, so its dE/d ln V is −0.67 eV and its dE/dP is 36.8 meV per GPa.", "A slope of under 1 eV in the volume is within the method's error, so even its sign is unsure.", "The remaining notes are on the crystal's structure and ground state.", "Its volume ends 6% smaller than in the measured structure from which it began. The calculation leaves out thermal and zero-point expansion."]}, "run_times": {"this_property": ["r²SCAN+rVV10 relaxation in a fixed cell, 11 runs (44 atoms, 90 k-points): from 18 s (1 step) to 78 s (7 steps) on 16 vCPUs (AMD EPYC), summing to 9.8 min.", "r²SCAN+rVV10 single point with band energies, 3 runs (44 atoms, 24 k-points, bands at 77 k-points): 20 to 21 s each on 16 vCPUs (AMD EPYC), summing to 61 s.", "Together these used 2.9 vCPU-hours."]}}